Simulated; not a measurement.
{"formula": "Cu2ZnSiSe2S2", "space_group": "C2", "property": "point defect", "of": {"defect": "N on S's site"}, "method": {"name": "HSE06 supercell at one k-point, with the atoms held where r²SCAN left them after a search in PBEsol, and corrected for its size", "program": "VASP 6.6.1, with our DFT code for the band gap and the permittivities, and pydefect 0.10.1 for the correction", "known_error": "Only two deep acceptors' levels were checked, which were 0.06 and 0.13 eV deeper than measured; it binds localised holes less deeply than our study in r²SCAN, by up to 2 eV in the widest gaps."}, "notes": ["Charges from +1 to −1 were calculated, in a supercell of 48 atoms whose images lie 10.1 Å apart. There, at one mean-value k-point, away from Γ, VASP relaxed eight defect structures with PBEsol, and then, with r²SCAN, the best at each charge that the defect held. A relaxation stops, often at its first step in the second functional, once it is predicted to gain under 4 meV more in the first or 8 meV in the second, and that gain is counted. One that runs out of steps may have up to 50 meV left. The size correction (after Kumagai and Oba) uses a static permittivity of 9.2 to 10.2 by axis.", "Only the nearest neighbours are listed, so longer bonds may be left out.", "The remaining notes are on the crystal's structure and ground state.", "r²SCAN puts Cu's and Ag's filled d levels too high, so such a compound's gap is typically 0.6 to 1.1 eV too narrow, and can close."], "values": {"host_band_gap_eV": 2.06, "stable_charges": [0, -1], "further_charges_may_be_stable": true, "transition_levels": [{"charges": "0/-1", "above_valence_band_eV": 0.54, "below_conduction_band_eV": 1.51}]}, "structure": {"cell": {"a": 12.006, "b": 5.363, "c": 5.373, "beta": 116.04}, "sites": [["Cu", "4c", 0.2502, 0, 0.2811], ["Zn", "2a", 0, 0.4911, 0], ["Si", "2b", 0, 0.0148, 0.5], ["Se", "4c", 0.1277, 0.7682, 0.8631], ["S", "4c", 0.1204, 0.2381, 0.3859]], "relaxed_in": "r²SCAN", "starting_structure": "a calculated one from the Open Quantum Materials Database"}, "ground_state": {"method": "r²SCAN", "program": "our DFT code", "energy_above_hull_meV_per_atom": 10, "magnetic_order": "none"}, "notes_on_the_results": {"notes": ["VASP then ran HSE06 on three of the defect's structures and on the perfect cell, with the atoms held. Those are the states that were stable in r²SCAN or might become so, and the hybrid hasn't tested any other charge. The valence-band top is the perfect cell's highest level, moved by r²SCAN's step from its k-point to the true top, and the gap of 2.1 eV is HSE06's by our DFT code.", "As the Fermi level rises through the gap, the defect's charge goes from 0 to −1. (0/−1) lies 0.54 eV above the valence-band top and 1.51 eV below the conduction-band bottom. No positive state was found to be stable in the gap (but no starting structure put a second hole into the first one's distortion).", "Counting from the valence-band top, the study from r²SCAN's energies, in the same gap, has (0/−1) at 0.59 eV. That study's energy at a charge of 0 isn't plain r²SCAN's, whose self-interaction tends to spread a carrier. The trapped hole's energy is taken from its orbital, as calculated in the same structure without that carrier.", "At a charge of −1, it has 1 Si at 1.69 Å, 1 Zn at 1.97 Å and 2 Cu at 1.99 Å, where S had 1 Si at 2.16 Å, 2 Cu at 2.27 Å and 1 Zn at 2.37 Å. At a charge of 0, with one unpaired electron and 69% of the atoms' spin on two Cu and one N, it has 1 Si at 1.71 Å, 2 Cu at 1.94 Å and 1 Zn at 2.02 Å, where S had 1 Si at 2.16 Å, 2 Cu at 2.27 Å and 1 Zn at 2.37 Å, and lies 0.3 Å off the site.", "With self-interaction taken out, the study in r²SCAN traps a hole 0.59 eV from the valence-band top, at a charge of 0. Methods can differ by half an eV or more on such a carrier, even on one structure."]}, "run_times": {"this_property": ["Our DFT code, r²SCAN single point (8 atoms, 60 k-points): 18 s on 4 vCPUs (AMD EPYC 7R13).", "Our DFT code, HSE06 single point with band energies (8 atoms, 5×5×5 k-mesh, bands at 2 k-points): 68 s on 16 vCPUs (AMD EPYC).", "Our DFT code, r²SCAN single point with band energies (8 atoms, 128 k-points, bands at 4 k-points): 18 s on 4 vCPUs (Intel Xeon 6975P-C).", "Our DFT code, r²SCAN DFPT Γ-point phonons, permittivity and Born charges with their ground state (8 atoms, 128 k-points, further k-points of its own for the field's response): 6 s on one H100 GPU.", "pydefect, finite-size charge corrections, 13 runs: 2 to 3 s each on 4 vCPUs, summing to 27 s.", "Its runs, timed or not, include those on the perfect crystal, and the semilocal search for the defect's structures."]}}